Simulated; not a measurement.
{"formula": "Sc2MnGa3", "space_group": "Fmmm", "property": "plasma frequency and Fermi velocity", "method": {"name": "r²SCAN", "program": "The DFT code and BoltzTraP2 26.3.1", "known_error": "In our tests on 28 metals, its plasma frequencies missed the measured ones by 13% in the median and were mostly too high, most of all in the magnets Fe and FeSn, at 1.7 and 2.6 times the measured."}, "notes": ["BoltzTraP2 interpolated the bands from 1560 irreducible k-points. The sums over the Fermi surface are at 300 K, without spin–orbit coupling. The plasma frequency is Drude's, unscreened. All electrons are taken to have one mean free path λ, which isn't calculated. Correlations that make electrons heavier are left out.", "These are the figures of the magnetic order that is given, and can change much with that order.", "The remaining notes are on the crystal's structure and ground state.", "r²SCAN can give a metal moments that are too large, or that the real one lacks, and can choose the wrong order."], "structure": {"cell": {"a": 6.345, "b": 8.772, "c": 15.125}, "sites": [["Sc", "8f", 0.25, 0.25, 0.25], ["Sc", "8g", 0.2494, 0, 0], ["Mn", "8i", 0, 0, 0.1674], ["Ga", "8i", 0, 0, 0.3333], ["Ga", "16m", 0, 0.2474, 0.0838]], "relaxed_in": "r²SCAN", "starting_structure": "a calculated one from the Alexandria database"}, "values": {"plasma_frequency_eV": 2.28, "rms_fermi_velocity_1e5_m_per_s": 2.75, "resistivity_times_mean_free_path_1e-16_ohm_m2": 28.1, "lowest_plasma_frequency_eV": 1.67, "highest_plasma_frequency_eV": 2.99, "resistivity_times_mean_free_path_along_best_axis_1e-16_ohm_m2": 17.8, "resistivity_times_mean_free_path_along_worst_axis_1e-16_ohm_m2": 44.5}, "ground_state": {"method": "r²SCAN", "program": "dft", "energy_above_hull_meV_per_atom": 6, "magnetic_order": "antiferromagnetic"}, "notes_on_the_results": {"notes": ["The plasma frequency is 2.99 eV along a, 1.96 along b and 1.67 along c, with a root mean square of 2.28. On their own k-mesh, these sums have 0.46 states per eV and atom at the Fermi level.", "The resistivity times λ is 17.8 × 10⁻¹⁶ Ω m² along a, 35.6 along b and 44.5 along c, with a harmonic mean of 28.1."]}, "run_times": {"this_property": ["r²SCAN single point with band energies, 12 runs (24 atoms, 252 k-points, spin-polarised): from 62 s (bands at 40 k-points) to 2.8 min (bands at 520 k-points) on 16 vCPUs, summing to 23 min.", "BoltzTraP2, band interpolation and Boltzmann transport, 5 runs (24 atoms): from 5 s (16 bands, 40 irreducible k-points) to 17 s (18 bands, 1,560 irreducible k-points) on 4 vCPUs (AMD EPYC), summing to 41 s.", "Together these used 6.2 vCPU-hours."]}}